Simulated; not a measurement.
{"material": "amorphous SiO₂/largely crystalline HfO₂ with an oxide layer of La, at 10.9×10¹⁴ cations/cm²", "family": "thinner and thicker dipole layers between amorphous silica and largely crystalline hafnia", "design": {"dopant": "La", "codopant": null, "share": 50, "cations": 12}, "added_cations_1e14_per_cm2": {"La": 10.88}, "method": "Learned potentials made this structure. NEP89 quenched the two films, and PET-MAD relaxed them, and then, with every mass set to 25 u, melted the middle of the stack at 5000 K, held it at 3200 K for 4.5 ps, cooled it to 1400 K in 9 ps and then to 100 K, and relaxed it. r²SCAN at 500 eV (PAW, Γ point, dipole correction) then relaxed it for up to 12 steps, towards 0.12 eV/Å. Atoms tagged 0 stayed where the potentials put them, and those tagged 2 moved as one body. The undoped stacks' and crystalline oxides' values were calculated beforehand in the DFT code, with the same PAW files. A threshold shift is the vacuum step of a blank, which is the same stack with a layer of HfO₂, less this stack's. The blank's layer has as many cations as this one. What HSE06 adds to the blank is taken from a blank with eight. No cell was tested for whether bonds still join the silica to the hafnia.", "check_against_measurements": "At this dose the method failed its check. With La, Al and Y, mean shifts from the blank were 0.37 V off, where predicting no shift gives 0.29, though the three came out in the measured order. From the stack with no layer, which wasn't the check's zero, they were 0.20 V off. The measured values were interpolated or scaled from other doses, and the other elements and quantities are unchecked at this one. Measured with La alone, in other stacks: −55 mV for each 10¹⁴/cm² (Suarez-Segovia et al., IEEE Electron Device Letters), and −0.35 V from a cap of unknown dose (Sato et al., VLSI Symposium 2008).", "limits": "There is no silicon channel, gate metal or fixed charge, and the layer was put at the interface by hand. The potentials have no explicit long-range electrostatics. PET-MAD's energies favour large dipoles more than r²SCAN's do, so it probably exaggerates differences between layers. The slab's free faces can set its gap. The melt's height is fixed by an assumed volume for each oxide, which the added thickness mostly repeats.", "note": "This is one small glass. Its step scatters from glass to glass by 0.6 to 1.2 V, depending on the layer, so only the mean of many is a prediction. A state's shares are as the DFT code divides it among the atoms, and another division would give other shares.", "zero_of_the_shifts": "The blank only adds HfO₂ to HfO₂, which should shift nothing, yet its vacuum step lies 0.41 ± 0.05 V from that of the stack with no layer, for an unknown cause. So the zero of these shifts is unsure by about that much, and those from the blank were mostly more negative than the measured ones.", "threshold_shift_of_all_cells_V": {"mean": -0.911, "standard_error": 0.063, "cells": 128, "mean_from_the_stack_with_no_layer": -0.501}, "r2SCAN": {"vacuum_step_hafnia_less_silica_eV": -0.837, "slab_gap_eV": 4.178, "highest_filled_state_shares": {"O": 0.9, "Si": 0.01, "Hf": 0.01, "La": 0.08}, "lowest_empty_state_shares": {"O": 0.43, "Si": 0.01, "Hf": 0.06, "La": 0.5}, "threshold_shift_V": -0.714, "largest_force_left_eV_per_angstrom": 0.106, "dopants": {"La": {"effective_coordination_number": 5.14, "oxygen_bond_angstrom": 2.402, "share_of_its_oxygens_on_Si": 0.45, "share_of_its_oxygens_on_Hf": 0.48}}, "Si_O_Si_bridges": 42, "oxygens_on_one_Si": 13, "O_O_bonds": 0}, "structure_from_the_learned_potentials": {"cell_angstrom": [10.5, 10.5, 31.0], "elements": "O Si Si O O O Si O O O O Si O Si Si O Si Si O O O Si Si O O O O O O O O O Si O O O Si Si O O O Si O O O O Si O Si O Si O O O O Si O O Si Si O O Si Si O O Si O Si O O O Hf O O Hf O O Hf O O O Hf Hf Hf O O Hf O O Hf O O Hf O O O Hf O O O O O O Hf Hf O O O O O O O O O O O Hf Hf O O O O O O Hf Hf O O Hf O O Hf Hf Hf O O O O Hf O Hf Hf Hf La O La O La La La La O O O O O O O O La La La La O O O O O La O O La O", "tags": "110111100111101011111011101101111001010000000011000001100111110010010000122122112221122122111222111111122111211212221221112122122211222221111221111111111111111111111111111111", "positions_angstrom": [[1.6, 2.433, 9.417], [1.771, 8.172, 9.412], [0.545, 3.571, 8.829], [2.8, 4.063, 11.451], [0.393, 4.271, 10.307], [5.326, 4.334, 16.87], [5.647, 2.147, 12.051], [4.433, 6.752, 5.242], [5.133, 9.379, 5.738], [8.71, 9.05, 10.493], [4.815, 5.452, 9.448], [6.801, 4.923, 11.432], [9.89, 0.761, 13.186], [8.955, 9.348, 6.879], [5.478, 7.937, 11.381], [5.259, 4.156, 5.298], [5.115, 8.965, 14.127], [9.422, 7.604, 10.787], [1.694, 10.408, 12.299], [5.271, 1.241, 10.639], [4.574, 1.91, 13.252], [8.358, 6.497, 8.132], [2.702, 8.97, 12.18], [6.979, 3.939, 14.725], [7.226, 7.546, 17.923], [4.256, 7.725, 7.68], [8.788, 6.57, 9.691], [7.093, 1.653, 12.652], [6.817, 6.023, 8.056], [5.698, 3.788, 11.877], [8.124, 4.884, 12.292], [3.906, 7.704, 11.728], [5.882, 0.14, 9.558], [9.848, 2.943, 7.855], [9.446, 10.3, 8.093], [8.476, 8.625, 15.165], [4.066, 5.213, 5.676], [1.652, 3.185, 10.869], [5.896, 3.523, 7.709], [5.955, 1.586, 5.783], [10.474, 4.151, 5.566], [6.244, 3.152, 6.163], [1.408, 8.662, 7.916], [2.59, 8.597, 5.675], [10.284, 9.016, 5.953], [8.441, 7.936, 7.453], [1.185, 4.274, 15.289], [10.102, 0.661, 10.506], [6.064, 0.06, 6.397], [7.864, 3.404, 5.976], [1.165, 8.214, 6.383], [2.559, 4.74, 5.229], [1.379, 4.453, 7.732], [7.471, 0.546, 9.583], [0.985, 2.302, 12.051], [1.242, 4.994, 6.18], [0.971, 6.608, 6.212], [2.554, 6.715, 9.322], [0.376, 0.773, 11.936], [8.949, 10.414, 9.631], [5.678, 9.084, 10.17], [7.133, 4.31, 9.934], [9.262, 3.897, 6.64], [3.867, 6.323, 8.469], [2.496, 9.161, 10.437], [5.434, 0.229, 7.896], [4.122, 8.143, 6.081], [0.464, 7.652, 10.216], [6.134, 4.733, 8.77], [9.126, 5.378, 7.282], [7.634, 10.082, 6.24], [3.843, 5.244, 7.275], [5.647, 5.253, 21.603], [5.534, 7.611, 23.955], [5.533, 10.334, 23.761], [0.432, 2.18, 20.31], [9.034, 7.611, 23.953], [7.286, 5.125, 25.716], [9.732, 1.707, 16.822], [7.306, 6.46, 22.103], [9.036, 10.334, 23.762], [0.283, 2.684, 25.766], [9.034, 3.832, 25.343], [8.975, 5.262, 21.587], [8.824, 10.334, 21.612], [3.783, 5.125, 25.716], [9.032, 2.36, 23.953], [2.352, 0.859, 17.603], [3.783, 7.933, 25.768], [7.283, 2.683, 25.771], [2.116, 10.1, 21.691], [10.137, 4.002, 20.494], [8.591, 3.046, 17.892], [9.035, 9.081, 25.345], [0.284, 7.933, 25.768], [0.284, 10.376, 25.718], [0.299, 6.168, 22.108], [3.76, 2.205, 20.436], [2.143, 9.433, 18.113], [5.602, 6.461, 20.033], [9.062, 8.99, 20.055], [3.839, 9.038, 21.578], [0.311, 0.786, 22.055], [0.283, 5.126, 25.716], [2.034, 3.831, 25.343], [7.254, 7.708, 20.005], [5.421, 1.11, 20.068], [4.886, 3.819, 20.453], [7.284, 10.374, 25.718], [6.061, 8.677, 12.735], [1.279, 5.347, 16.517], [9.035, 5.085, 23.759], [1.055, 0.862, 16.094], [2.034, 10.334, 23.761], [5.534, 5.085, 23.76], [5.534, 2.36, 23.956], [2.092, 3.288, 21.153], [5.534, 3.832, 25.343], [7.283, 6.496, 24.242], [7.228, 9.029, 21.724], [5.719, 9.094, 19.67], [9.577, 10.346, 17.713], [2.034, 2.359, 23.953], [8.691, 6.189, 19.856], [3.784, 2.684, 25.769], [3.783, 1.245, 24.244], [5.578, 10.173, 21.506], [7.284, 7.933, 25.77], [2.033, 5.085, 23.76], [2.034, 9.081, 25.344], [0.789, 5.087, 13.928], [2.112, 0.836, 20.064], [0.283, 6.495, 24.242], [5.535, 9.081, 25.345], [0.282, 1.245, 24.243], [2.033, 7.611, 23.952], [3.784, 10.375, 25.719], [3.48, 2.395, 18.451], [3.738, 6.074, 22.073], [1.982, 5.26, 21.467], [10.433, 7.494, 17.602], [7.283, 1.245, 24.244], [3.783, 6.496, 24.242], [0.186, 8.976, 18.758], [8.0, 9.99, 13.363], [0.745, 2.253, 18.325], [7.415, 9.514, 16.917], [6.262, 6.51, 11.319], [8.821, 3.297, 13.659], [2.539, 1.284, 14.269], [1.638, 6.01, 11.926], [3.309, 4.494, 17.656], [3.766, 0.914, 16.194], [1.731, 7.957, 13.006], [10.432, 3.241, 15.548], [9.132, 1.267, 20.192], [9.499, 7.372, 12.344], [3.734, 9.588, 13.421], [7.248, 1.04, 22.069], [8.147, 1.241, 15.641], [3.649, 7.903, 19.608], [5.797, 2.235, 15.426], [6.649, 5.949, 15.867], [10.34, 7.286, 15.101], [2.599, 3.491, 15.334], [5.116, 7.654, 15.034], [8.95, 5.771, 15.903], [3.775, 1.034, 22.138], [2.35, 5.824, 19.593], [9.807, 5.197, 18.006], [1.312, 8.707, 20.556], [6.002, 10.137, 14.833], [7.22, 2.563, 19.76], [7.365, 4.006, 21.464]]}, "structure_after_r2SCAN": {"cell_angstrom": [10.5, 10.5, 31.0], "elements": "O Si Si O O O Si O O O O Si O Si Si O Si Si O O O Si Si O O O O O O O O O Si O O O Si Si O O O Si O O O O Si O Si O Si O O O O Si O O Si Si O O Si Si O O Si O Si O O O Hf O O Hf O O Hf O O O Hf Hf Hf O O Hf O O Hf O O Hf O O O Hf O O O O O O Hf Hf O O O O O O O O O O O Hf Hf O O O O O O Hf Hf O O Hf O O Hf Hf Hf O O O O Hf O Hf Hf Hf La O La O La La La La O O O O O O O O La La La La O O O O O La O O La O", "tags": "110111100111101011111011101101111001010000000011000001100111110010010000122122112221122122111222111111122111211212221221112122122211222221111221111111111111111111111111111111", "positions_angstrom": [[1.57, 2.34, 9.273], [1.732, 8.152, 9.414], [0.545, 3.571, 8.829], [3.018, 3.752, 11.263], [0.536, 4.2, 10.343], [5.346, 4.302, 16.689], [5.697, 2.187, 11.971], [4.433, 6.752, 5.242], [5.133, 9.379, 5.738], [8.654, 9.024, 10.364], [4.801, 5.441, 9.447], [6.83, 4.968, 11.386], [9.832, 0.849, 13.122], [8.955, 9.348, 6.879], [5.481, 7.955, 11.308], [5.259, 4.156, 5.298], [5.033, 8.902, 14.052], [9.401, 7.627, 10.776], [1.492, 10.164, 12.324], [5.232, 1.31, 10.564], [4.69, 1.874, 13.201], [8.358, 6.497, 8.132], [2.622, 8.859, 12.133], [6.855, 3.786, 14.496], [7.156, 7.273, 17.581], [4.256, 7.725, 7.68], [8.816, 6.548, 9.686], [7.174, 1.662, 12.401], [6.817, 6.023, 8.056], [5.717, 3.847, 11.839], [8.146, 5.016, 12.244], [3.916, 7.628, 11.63], [5.868, 0.189, 9.538], [9.848, 2.943, 7.855], [9.446, 10.3, 8.093], [8.343, 8.438, 15.005], [4.066, 5.213, 5.676], [1.761, 2.992, 10.746], [5.896, 3.523, 7.709], [5.955, 1.586, 5.783], [10.474, 4.151, 5.566], [6.244, 3.152, 6.163], [1.408, 8.662, 7.916], [2.59, 8.597, 5.675], [10.284, 9.016, 5.953], [8.441, 7.936, 7.453], [1.184, 4.166, 15.02], [10.065, 0.646, 10.472], [6.064, 0.06, 6.397], [7.864, 3.404, 5.976], [1.165, 8.214, 6.383], [2.559, 4.74, 5.229], [1.379, 4.453, 7.732], [7.453, 0.596, 9.54], [1.144, 2.111, 11.938], [1.242, 4.994, 6.18], [0.971, 6.608, 6.212], [2.53, 6.692, 9.297], [0.323, 0.691, 11.903], [8.905, 10.422, 9.601], [5.669, 9.132, 10.143], [7.159, 4.308, 9.906], [9.262, 3.897, 6.64], [3.867, 6.323, 8.469], [2.5, 9.139, 10.414], [5.434, 0.229, 7.896], [4.122, 8.143, 6.081], [0.465, 7.632, 10.269], [6.134, 4.733, 8.77], [9.126, 5.378, 7.282], [7.634, 10.082, 6.24], [3.843, 5.244, 7.275], [5.555, 5.118, 21.253], [5.472, 7.422, 23.583], [5.47, 10.145, 23.39], [0.337, 1.97, 19.963], [8.971, 7.421, 23.582], [7.223, 4.935, 25.345], [9.709, 1.5, 16.491], [7.249, 6.312, 21.719], [8.974, 10.145, 23.39], [0.22, 2.494, 25.395], [8.971, 3.642, 24.972], [8.884, 5.059, 21.224], [8.771, 10.1, 21.241], [3.72, 4.936, 25.345], [8.969, 2.171, 23.582], [2.283, 0.69, 17.318], [3.72, 7.744, 25.397], [7.221, 2.494, 25.4], [2.073, 9.938, 21.317], [9.797, 3.644, 20.133], [8.438, 2.79, 17.508], [8.972, 8.891, 24.973], [0.222, 7.744, 25.396], [0.222, 10.186, 25.347], [0.226, 5.938, 21.716], [3.69, 2.074, 20.07], [2.088, 9.233, 17.761], [5.496, 6.34, 19.692], [8.991, 8.735, 19.688], [3.813, 8.909, 21.14], [0.255, 0.605, 21.692], [0.22, 4.936, 25.345], [1.972, 3.641, 24.971], [7.198, 7.488, 19.682], [5.368, 1.013, 19.686], [4.736, 3.724, 20.114], [7.221, 10.184, 25.347], [6.008, 8.65, 12.69], [1.242, 5.251, 16.231], [8.973, 4.895, 23.387], [1.044, 0.704, 15.777], [1.972, 10.144, 23.39], [5.472, 4.896, 23.389], [5.472, 2.171, 23.584], [1.954, 3.16, 20.746], [5.472, 3.642, 24.972], [7.221, 6.307, 23.871], [7.144, 8.849, 21.367], [5.765, 8.99, 19.229], [9.584, 10.159, 17.387], [1.972, 2.17, 23.582], [8.589, 5.939, 19.481], [3.721, 2.495, 25.398], [3.721, 1.055, 23.873], [5.538, 10.04, 21.095], [7.222, 7.743, 25.399], [1.97, 4.895, 23.388], [1.972, 8.891, 24.972], [0.826, 4.922, 13.614], [2.071, 0.666, 19.687], [0.22, 6.306, 23.87], [5.472, 8.892, 24.973], [0.22, 1.056, 23.872], [1.971, 7.422, 23.58], [3.721, 10.185, 25.348], [3.367, 2.302, 18.116], [3.678, 5.944, 21.75], [1.955, 5.119, 21.119], [10.31, 7.294, 17.265], [7.22, 1.056, 23.873], [3.721, 6.307, 23.871], [0.136, 8.756, 18.408], [7.964, 9.985, 13.323], [0.647, 2.091, 18.003], [7.341, 9.338, 16.803], [6.278, 6.543, 11.216], [8.79, 3.29, 13.522], [2.602, 1.229, 14.049], [2.143, 5.797, 11.813], [3.288, 4.428, 17.397], [3.736, 0.767, 15.994], [1.744, 7.724, 12.916], [10.447, 3.123, 15.331], [9.079, 0.962, 19.793], [9.319, 7.605, 12.353], [3.666, 9.521, 13.303], [7.216, 0.853, 21.693], [8.11, 1.056, 15.335], [3.605, 7.792, 19.171], [5.831, 2.143, 15.454], [6.591, 5.878, 15.523], [10.25, 7.15, 14.675], [2.617, 3.423, 15.07], [4.915, 7.558, 14.894], [8.899, 5.508, 15.46], [3.719, 0.886, 21.768], [2.301, 5.738, 19.271], [9.682, 4.986, 17.574], [1.244, 8.545, 20.229], [5.917, 10.034, 14.802], [7.254, 2.426, 19.512], [7.219, 3.856, 21.224]]}, "run_times": ["melt and quench of 2 cells with the learned potential PET-MAD, 64 runs (174 atoms): 2,395 to 6,739 s each on 4 vCPUs (AMD EPYC, Intel Xeon).", "r²SCAN relaxation, 128 runs (174 atoms): 139 to 1,175 s each on 16 vCPUs (AMD EPYC, Intel Xeon).", "HSE06 single point, 4 runs (174 atoms): 492 to 1,382 s each on 16 vCPUs (AMD EPYC, Intel Xeon)."]}